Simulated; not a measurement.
{"formula": "Na4Ag2BiP", "space_group": "Amm2", "property": "effective masses", "method": {"name": "r²SCAN without spin–orbit coupling or phonons, as the bare bands' conductivity masses, averaged over each edge's carriers at 300 K", "program": "The DFT code and BoltzTraP2 26.3.1", "known_error": "Without spin–orbit coupling, masses in compounds of Tl, Pb, Bi, Po or At can be far off, and in our tests on two lead chalcogenides were about four times the measured ones or more."}, "notes": ["A carrier's mass is the harmonic mean over directions.", "The distance to the next band is the least at one k-point, among the states within 0.1 eV of the edge.", "Spin–orbit coupling on its heavy atoms can change the masses markedly.", "Coordinates of k are in the reciprocal axes of the conventional cell.", "The remaining notes are on the crystal's structure and ground state.", "With spin–orbit coupling a gap in r²SCAN is usually too narrow, so it needn't be nearer the real one than the gap without."], "structure": {"cell": {"a": 5.655, "b": 9.04, "c": 7.658}, "sites": [["Na", "4d", 0, 0.171, 0], ["Na", "4e", 0.5, 0.1844, 0.2889], ["Ag", "4c", 0.2517, 0, 0.6805], ["Bi", "2a", 0, 0, 0.3683], ["P", "2b", 0.5, 0, 0.9422]], "relaxed_in": "r²SCAN", "starting_structure": "a calculated one from the Open Quantum Materials Database"}, "values": {"electron_mass_mₑ": 0.33, "electron_masses_by_direction_mₑ": {"along a": 0.17, "along c": 0.51, "along b": 0.79}, "electron_density_of_states_mass_mₑ": 0.57, "effective_density_of_conduction_states_at_300_K_per_cm3": 1.1e+19, "conduction_bottom_at": "near k = (0, 0.09, 0)", "distance_to_the_next_conduction_band_eV": 0.09, "hole_mass_mₑ": 0.63, "hole_masses_by_direction_mₑ": {"along a": 0.41, "along b": 0.6, "along c": 1.5}, "hole_density_of_states_mass_mₑ": 0.78, "effective_density_of_valence_states_at_300_K_per_cm3": 1.7e+19, "valence_top_at": "zone-boundary point k = (0, 1, 0)", "distance_to_the_next_valence_band_eV": 0.1}, "ground_state": {"method": "r²SCAN", "program": "dft", "energy_above_hull_meV_per_atom": 18, "magnetic_order": "none"}, "notes_on_the_results": {"notes": ["The remaining notes are on the crystal's structure and ground state.", "At its size, the gap in r²SCAN is typically 20 to 40% too narrow, by our tests, and can be under half the real one."]}, "run_times": {"this_property": ["r²SCAN single point with band energies, 2 runs (8 atoms, 120 k-points): 28 s (bands at 1 k-point) and 51 s (bands at 58 k-points) on 4 vCPUs (Intel Xeon).", "r²SCAN single point with band energies, 5 runs (8 atoms, 120 k-points): from 12 s (bands at 320 k-points) to 27 s (bands at 279 k-points) on 16 vCPUs, summing to 1.7 min.", "BoltzTraP2, band interpolation and Boltzmann transport (8 atoms, 4 bands, 808 irreducible k-points): 27 s on 4 vCPUs (AMD EPYC).", "Together these used 34 vCPU-minutes."]}}